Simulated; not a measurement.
{"formula": "In2CrF6", "space_group": "P-1", "property": "phonon spectrum", "method": {"name": "harmonic phonons by finite displacements in r²SCAN+U", "program": "The DFT code for the forces and phonopy 4.13 for the interpolation, with our own scripts for the force constants and sums", "known_error": "In our tests of r²SCAN on magnetic insulators, mostly with a U, the highest optical frequency at Γ, without any longitudinal shift, was typically 1% from the measured one and at worst 35% (17 crystals), and the entropy, which lacks the spins' part, up to 22% too low (4)."}, "notes": ["The force constants are from frozen waves at 8 distinct wavevectors, on a superlattice that is at least 10 Å across.", "The LO–TO splitting is from Born charges and ε∞ found by perturbation theory with PBEsol+U, on the crystal as relaxed in PBEsol+U, with a U of 2.8 eV on Cr, so the longitudinal modes and the highest frequency are less sure than the rest.", "The optical frequencies at Γ are without the shift of the longitudinal modes.", "The sums over the modes are given whether or not the crystal survives to each temperature, and leave out anharmonicity, thermal expansion and the spins' part.", "An instability between the calculated wavevectors could be missed, as could a weak one to a uniform strain.", "The Debye temperature is that of a Debye spectrum with the same mean frequency, and can lie far from the usual one, which rests on the sound waves.", "The dispersion's lines are in the reciprocal axes of the conventional cell, and run from Γ up to the wave that doubles the primitive cell. A point with * is interpolated, which is least sure for the lowest branches, and can make a real mode imaginary. At ζ = 0 the longitudinal modes have their shift for that direction.", "Wavevectors q are in the reciprocal axes of the conventional cell.", "The remaining notes are on the crystal's structure and ground state.", "In our tests on five chlorides and bromides, the gap in r²SCAN with a U was up to 1.5 eV too narrow. We have tested no fluoride, whose gap may be several eV too narrow.", "r²SCAN+U can choose the wrong magnetic order, or give one to a crystal that really has none."], "values": {"has_imaginary_modes": false, "highest_frequency_cm-1": 588, "optical_frequencies_at_gamma_cm-1": [72, 81, 102, 140, 142, 149, 153, 179, 195, 201, 219, 226, 265, 274, 285, 286, 330, 348, 354, 355, 390, 402, 512, 521], "highest_longitudinal_frequency_at_gamma_cm-1": 588, "frequencies_at_zone_boundary_cm-1": {"q = (1/2, 0, 1/2)": [33, 48, 81, 84, 105, 119, 133, 136, 144, 147, 174, 179, 201, 214, 236, 265, 283, 287, 306, 323, 339, 363, 369, 397, 442, 513, 537], "q = (1/2, 0, 0)": [45, 52, 77, 84, 96, 113, 120, 132, 133, 168, 175, 193, 209, 223, 230, 265, 278, 283, 319, 336, 345, 365, 383, 392, 403, 518, 539], "q = (1/2, 1/2, 0)": [45, 62, 72, 84, 103, 110, 116, 141, 148, 161, 172, 185, 206, 226, 243, 245, 264, 282, 295, 339, 350, 360, 365, 423, 440, 513, 533], "q = (0, 0, 1/2)": [46, 63, 68, 78, 81, 108, 117, 123, 159, 166, 167, 193, 197, 203, 238, 268, 271, 282, 292, 341, 351, 361, 361, 368, 457, 521, 549], "q = (1/2, 1/2, 1/2)": [50, 58, 65, 108, 108, 114, 115, 138, 152, 155, 173, 180, 193, 217, 228, 232, 284, 290, 310, 345, 349, 358, 400, 405, 415, 516, 530], "q = (0, 1/2, 1/2)": [50, 56, 65, 87, 93, 112, 116, 128, 150, 166, 184, 184, 201, 225, 241, 250, 271, 276, 298, 350, 358, 367, 379, 406, 426, 512, 537], "q = (0, 1/2, 0)": [53, 53, 63, 69, 100, 110, 121, 142, 158, 172, 177, 187, 214, 225, 229, 248, 257, 277, 310, 311, 353, 362, 375, 399, 453, 516, 548]}, "dispersion_cm-1": {"(ζ, 0, 0)": {"ζ = 0": [0, 0, 0, 72, 96, 102, 140, 144, 149, 153, 179, 195, 219, 224, 227, 265, 275, 286, 329, 345, 348, 354, 370, 390, 402, 521, 539], "ζ = 1/4*": [25, 37, 57, 82, 98, 101, 128, 137, 143, 161, 179, 196, 212, 224, 227, 269, 277, 282, 329, 332, 348, 359, 378, 391, 402, 520, 539], "ζ = 1/2": [45, 52, 77, 84, 96, 113, 120, 132, 133, 168, 175, 193, 209, 223, 230, 265, 278, 283, 319, 336, 345, 365, 383, 392, 403, 518, 539]}, "(0, ζ, 0)": {"ζ = 0": [0, 0, 0, 72, 90, 102, 140, 144, 149, 153, 195, 196, 210, 219, 226, 265, 275, 286, 301, 335, 348, 354, 386, 390, 429, 521, 545], "ζ = 1/4*": [28, 36, 48, 76, 95, 102, 125, 147, 151, 164, 184, 199, 208, 220, 227, 258, 269, 276, 305, 331, 351, 354, 376, 396, 443, 519, 546], "ζ = 1/2": [53, 53, 63, 69, 100, 110, 121, 142, 158, 172, 177, 187, 214, 225, 229, 248, 257, 277, 310, 311, 353, 362, 375, 399, 453, 516, 548]}, "(0, 0, ζ)": {"ζ = 0": [0, 0, 0, 72, 82, 102, 140, 144, 149, 153, 185, 195, 208, 219, 226, 265, 283, 286, 286, 335, 348, 354, 361, 390, 439, 521, 550], "ζ = 1/4*": [29, 38, 51, 75, 78, 105, 127, 135, 154, 164, 180, 193, 195, 213, 243, 257, 273, 287, 290, 338, 355, 355, 359, 378, 449, 521, 549], "ζ = 1/2": [46, 63, 68, 78, 81, 108, 117, 123, 159, 166, 167, 193, 197, 203, 238, 268, 271, 282, 292, 341, 351, 361, 361, 368, 457, 521, 549]}}, "density_of_states": {"bin_width_cm-1": 40, "percent_of_modes": [2, 10, 11, 11, 11, 10, 9, 6, 9, 8, 3, 2, 4, 4, 0]}, "mean_frequency_cm-1": 239, "mean_frequency_by_element_cm-1": {"In": 144, "Cr": 237, "F": 271}, "debye_temperature_of_the_mean_frequency_K": 459, "widest_gap_cm-1": 30, "branch_groups": [{"branches": 25, "range_cm-1": [0, 480], "kinetic_energy_percent": {"F": 65, "In": 24, "Cr": 11}}, {"branches": 2, "range_cm-1": [510, 588], "kinetic_energy_percent": {"F": 87}}], "zero_point_energy_meV_per_atom": 44.5, "vibrational_free_energy_meV_per_atom": {"50 K": 44, "100 K": 41, "200 K": 26, "298 K": 1, "600 K": -115, "1000 K": -326}, "vibrational_entropy_J_per_K_mol_atoms": {"50 K": 3.1, "100 K": 9.0, "200 K": 19.9, "298 K": 28.1, "600 K": 44.3, "1000 K": 56.7}, "isochoric_heat_capacity_J_per_K_mol_atoms": {"50 K": 5.5, "100 K": 11.9, "200 K": 19.1, "298 K": 21.8, "600 K": 24.1, "1000 K": 24.6}, "isochoric_specific_heat_at_298_K_J_per_g_K": 0.496, "mean_on_site_force_constant_N_per_m": {"In": 210, "Cr": 230, "F": 102}, "rms_displacement_along_one_axis_at_298_K_Å": {"In": 0.111, "Cr": 0.105, "F": 0.138}, "rms_displacement_along_one_axis_at_0_K_Å": {"In": 0.04, "Cr": 0.046, "F": 0.068}, "rms_displacement_by_axis_at_298_K_Å": {"In": {"a": 0.107, "b": 0.111, "c": 0.112}, "Cr": {"a": 0.11, "b": 0.112, "c": 0.093}, "F": {"a": 0.144, "b": 0.141, "c": 0.135}}}, "structure": {"cell": {"a": 5.263, "b": 5.101, "c": 5.265, "alpha": 102.16, "beta": 95.75, "gamma": 85.65}, "sites": [["In", "2i", 0.3381, 0.3259, 0.5509], ["Cr", "1a", 0, 0, 0], ["F", "2i", 0.0373, 0.7324, 0.6607], ["F", "2i", 0.1711, 0.2736, 0.8737], ["F", "2i", 0.3687, 0.9448, 0.2792]], "relaxed_in": "r²SCAN+U (U = 1 eV on Cr)", "starting_structure": "a calculated one from the Alexandria database"}, "ground_state": {"method": "r²SCAN+U", "program": "dft", "energy_above_hull_meV_per_atom": 48, "magnetic_order": "antiferromagnetic"}, "notes_on_the_results": {"notes": ["The zone's boundary is listed only where a wave doubles the cell. The softest mode there has 66% of its kinetic energy on In, 23% on F and 11% on Cr.", "The forces are those of its calculated antiferromagnetic order at 0 K."]}, "run_times": {"this_property": ["r²SCAN+U single point, 136 runs (spin-polarised): from 17 s (18 atoms, 96 k-points) to 63 s (36 atoms, 48 k-points) on 16 vCPUs (AMD EPYC), summing to 88 min.", "PBEsol+U single point, 4 runs (18 atoms, spin-polarised): from 10 s (24 k-points, light settings) to 19 s (40 k-points) on 4 vCPUs (AMD EPYC), summing to 53 s.", "PBEsol+U single point (18 atoms, 140 k-points, spin-polarised): 13 s on 16 vCPUs (AMD EPYC).", "PBEsol+U search for the lowest filling of the orbitals, 2 runs (18 atoms, 12 k-points, spin-polarised, light settings): 9 to 10 s each on 4 vCPUs (AMD EPYC).", "PBEsol+U relaxation (18 atoms, 40 k-points, spin-polarised, 7 steps): 25 s on 16 vCPUs (AMD EPYC).", "PBEsol+U single point with band energies, 3 runs (18 atoms, 140 k-points, spin-polarised): from 13 s (bands at 15 k-points) to 38 s (bands at 130 k-points) on 16 vCPUs (AMD EPYC), summing to 67 s.", "PBEsol+U DFPT permittivity and Born charges with their ground state (18 atoms, 60 k-points, further k-points of its own for the field's response, spin-polarised): 44 s on 16 vCPUs (AMD EPYC).", "phonopy, phonon spectrum and thermal properties from given force constants (9 atoms): 4 s on 4 vCPUs (AMD EPYC).", "phonopy, phonon density of states from given force constants (9 atoms): 3 s on 4 vCPUs (AMD EPYC).", "phonopy, phonon dispersion from given force constants (9 atoms): 2 s on 4 vCPUs (AMD EPYC).", "Together these used 24 vCPU-hours."]}}